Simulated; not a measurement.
{"formula": "BaCrSe2", "space_group": "P4/nmm", "property": "band gap", "method": {"name": "HSE06, without phonons or spin–orbit coupling", "program": "dft", "known_error": "In our tests on 44 magnetic insulators of 3d metals, HSE06 missed the measured gap, mostly an edge of absorption, by 0.7 eV on average, and was usually too wide."}, "notes": ["Whether the gap is direct is judged in the zone of the magnetic cell, which is twice as large as the crystal's primitive cell and folds its bands.", "HSE06 can open a false gap in a magnetic chalcogenide, pnictide or intermetallic compound of V, Cr, Fe, Co or Ni that is really a metal, or make a real gap far too wide: in one of our tests three times the measured one.", "The remaining notes are on the crystal's structure and ground state.", "r²SCAN+rVV10 can give a metal moments that are too large, or that the real one lacks, and can choose the wrong order.", "r²SCAN puts the magnetic metals Cr, Fe and Co too low in energy beside many of their compounds, so this crystal's energy above the hull may be too high."], "caution": "The crystal's structure or ground state is in some doubt; see the notes after the results.", "values": {"band_gap_eV": 0.78, "gap_type": "direct", "least_direct_gap_eV": 0.78}, "structure": {"origin_choice": 2, "cell": {"a": 4.8, "c": 9.439}, "sites": [["Ba", "2c", 0.25, 0.25, 0.3066], ["Cr", "2c", 0.25, 0.25, 0.912], ["Se", "2a", 0.75, 0.25, 0], ["Se", "2c", 0.25, 0.25, 0.6458]], "relaxed_in": "r²SCAN+rVV10", "starting_structure": "a calculated one from the Open Quantum Materials Database"}, "ground_state": {"method": "r²SCAN+rVV10", "program": "dft", "energy_above_hull_meV_per_atom": 35, "band_gap_eV": 0.0, "magnetic_order": "antiferromagnetic"}, "notes_on_the_results": {"notes": ["The structure was relaxed as a metal's, since r²SCAN+rVV10 leaves it no gap.", "The remaining notes are on the crystal's structure and ground state.", "The ground state's bands, in r²SCAN+rVV10, touch or overlap only slightly, and that functional can close a real gap."]}, "run_times": {"this_property": ["HSE06 single point with band energies, 2 runs (16 atoms, 36 k-points, spin-polarised): 64 s (bands at 3 k-points) and 69 s (bands at 4 k-points) on 16 vCPUs (AMD EPYC).", "HSE06 single point with band energies (16 atoms, 36 k-points, bands at 4 k-points, spin-polarised): 50 s on 32 vCPUs (AMD EPYC).", "PBEsol+U single point, 2 runs (16 atoms, 9 k-points, spin-polarised): 7 to 8 s each on 4 vCPUs.", "PBEsol+U search for the lowest filling of the orbitals (16 atoms, 9 k-points, spin-polarised, light settings): 8 s on 4 vCPUs (AMD EPYC).", "Together these used 64 vCPU-minutes."]}}